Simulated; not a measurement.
{"formula": "HfTiBi", "space_group": "Pnma", "property": "altermagnetism and spin splitting", "method": {"name": "r²SCAN", "program": "dft", "known_error": "Its classing of a given order agreed with a second analysis for all 137 antiferromagnets in our tests, so it is as sure as the calculated order and structure."}, "notes": ["In the calculated order, spins are opposed in all of the Ti–Ti pairs at 2.90 Å and in none at 3.87 Å. The real crystal's pattern can be another.", "The values leave out spin–orbit coupling."], "caution": "The crystal's structure or ground state is in some doubt; see the notes after the results.", "values": {"is_altermagnet": false, "largest_spin_moment_within_a_sphere_μB": 0.62}, "structure": {"cell": {"a": 7.265, "b": 3.87, "c": 9.176}, "sites": [["Hf", "4c", 0.0552, 0.25, 0.1429], ["Ti", "4c", 0.1328, 0.25, 0.5527], ["Bi", "4c", 0.2577, 0.25, 0.8456]], "relaxed_in": "r²SCAN", "starting_structure": "a calculated one from the Alexandria database"}, "ground_state": {"method": "r²SCAN", "program": "dft", "energy_above_hull_meV_per_atom": 28, "magnetic_order": "antiferromagnetic"}, "notes_on_the_results": {"notes": ["It isn't an altermagnet, since a translation takes one spin's atoms to the other's, which makes the two spins' bands the same at every k-point. None of the orders that were searched is one.", "The remaining notes are on the crystal's structure and ground state.", "Only some starts reach its moments, and DFT often gives such a metal moments that the real one lacks, so this one's may not be real."]}}